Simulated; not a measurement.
{"formula": "GeBr3Cl", "space_group": "Pmn2_1", "property": "relaxed structure and formation energy", "method": {"name": "r²SCAN+rVV10", "program": "dft", "known_error": "On crystals of molecules or chains in our tests, it missed measured formation enthalpies by 0.07 eV per atom and volumes by 3% on average. Its competing phases and elements may have used any of our builds. Put on one zero, their energies agreed within 0.13 meV per atom in nine of ten, but about one magnetic run in fifty ended in another state."}, "notes": ["The hull is built from a list of measured and predicted phases of these elements, in the same method. Most of those were relaxed by a learned potential and then loosely by DFT, which in a few left the potential's cell as it was.", "The cohesive energy is relative to free atoms, and not to free molecules.", "A label such as Br1 counts that element's sites, in the structure's order.", "Our list of phases has no other structure of this formula, so none was compared.", "In a crystal of molecules, the gap in r²SCAN+rVV10 was typically 35 to 45% narrower than by G₀W₀ in our tests."], "caution": "Some of these results are doubtful; see the notes after them.", "values": {"formation_energy_eV_per_atom": -0.781, "energy_above_hull_meV_per_atom": 11, "cohesive_energy_eV_per_atom": 2.74, "band_gap_eV": 3.51, "gap_is_direct": false, "least_direct_gap_eV": 3.53, "density_g_per_cm3": 3.52, "volume_Å3_per_atom": 32.83, "magnetic_order": "none", "dimensions_of_bonding": 0, "is_polar": true, "nearest_neighbours_Å": {"Ge–Cl": 2.13, "Ge–Br": 2.28}, "neighbours": {"Ge": "1 Cl at 2.13 Å and 3 Br at 2.28 Å [GeClBr₃ tetrahedron]", "Br1": "1 Ge at 2.28 Å", "Br2": "1 Ge at 2.28 Å", "Cl": "1 Ge at 2.13 Å"}, "lowest_mixture_of_other_formulas": [{"formula": "GeBr4", "space_group": "Pa-3", "share_of_atoms": 0.75, "formation_energy_eV_per_atom": -0.67, "structure_is_from": "the Materials Project"}, {"formula": "GeCl4", "space_group": "P2_1/c", "share_of_atoms": 0.25, "formation_energy_eV_per_atom": -1.155, "structure_is_from": "the Materials Project"}], "energy_above_that_mixture_meV_per_atom": 11}, "structure": {"cell": {"a": 7.908, "b": 6.499, "c": 6.387}, "sites": [["Ge", "2a", 0, 0.1663, 0], ["Br", "2a", 0, 0.1868, 0.3557], ["Br", "4b", 0.2342, 0.3266, 0.8719], ["Cl", "2a", 0, 0.8543, 0.8986]], "relaxed_in": "r²SCAN+rVV10", "before_relaxation": {"source": "a calculated one from the Alexandria database", "space_group": "Pmn2_1", "cell": {"a": 9.826, "b": 6.743, "c": 6.828}, "sites": [["Ge", "2a", 0, 0.1644, 0], ["Br", "2a", 0, 0.237, 0.3299], ["Br", "4b", 0.1918, 0.2953, 0.8558], ["Cl", "2a", 0, 0.8485, 0.9603]]}}, "notes_on_the_results": {"notes": ["DFT reaches this structure both by itself and after a learned potential has taken the relaxation's first steps. No distortion of lower symmetry was looked for, except any that an order of spins or orbitals brings, so the crystal may be unstable against one.", "The crystal's relaxation moved far from the starting structure.", "The strongest bonds, judged by their lengths, form separate GeBr₃Cl groups, and the shortest contact between those is Br–Br at 3.80 Å.", "The formation energy is relative to diamond Ge, solid Br₂ and Cl₂ molecules.", "No moments survive from a start with parallel spins.", "The band gap is indirect, from a point near k = (0.03, 0, 0.37) to Γ. The least direct gap lies at a point near k = (0.03, 0, 0.37). Here k is in the reciprocal axes of the conventional cell."]}, "run_times": {"relaxation_and_ground_state": ["The learned potential PET-MAD, first guess at the structure, which DFT may not use (10 atoms): 6 s on 4 vCPUs (AMD EPYC).", "r²SCAN+rVV10 single point, 2 runs (10 atoms, spin-polarised): 25 s (24 k-points) and 27 s (36 k-points) on 4 vCPUs (Intel Xeon).", "r²SCAN+rVV10 relaxation, 4 runs (10 atoms): from 12 s (36 k-points, 2 steps) to 35 s (36 k-points, 8 steps) on 4 vCPUs (Intel Xeon), summing to 87 s.", "r²SCAN+rVV10 relaxation (10 atoms, 120 k-points, 2 steps): 10 s on 16 vCPUs (Intel Xeon).", "r²SCAN+rVV10 single point with band energies (10 atoms, 36 k-points, bands at 56 k-points): 16 s on 16 vCPUs (Intel Xeon).", "r²SCAN+rVV10 single point with band energies, 2 runs (10 atoms, 36 k-points): 19 s (bands at 26 k-points) and 26 s (bands at 15 k-points) on 4 vCPUs (Intel Xeon).", "Together these used 20 vCPU-minutes."]}}